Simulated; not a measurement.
{"formula": "Y3Au2Al7", "space_group": "Cmmm", "property": "relaxed structure and formation energy", "method": {"name": "r²SCAN", "program": "our DFT code", "known_error": "On alloys and other crystals with few anions or none in our tests, it missed measured formation enthalpies by 0.05 eV per atom and volumes by 1.5% on average. Its competing phases and elements may have used any of our builds. Put on one zero, their energies agreed within 0.13 meV per atom in nine of ten, but about one magnetic run in fifty ended in another state."}, "notes": ["A learned potential took the relaxation's first steps, and DFT finished it. No distortion of lower symmetry was looked for, except any that an order of spins or orbitals brings, so the crystal may be unstable against one.", "The values with spin–orbit coupling rest on a further run, with no atom moved. All the others leave it out. In our tests on six compounds, our DFT code and VASP differed by 0.01 eV per atom on average in the coupling's effect on the formation energy.", "The hull is built from a list of measured and predicted phases of these elements, in the same method. Most of those were relaxed by a learned potential and then loosely by DFT, which in a few left the potential's cell as it was.", "In our tests the cohesive energies of 22 transition metals missed by 0.4 eV per atom on average, and a compound carries its elements' errors in proportion.", "The states at the Fermi level are averaged over about 0.1 eV.", "A label such as Y1 counts that element's sites, in the structure's order.", "The formation energy is relative to hcp Y (ferromagnetic in r²SCAN, unlike the real metal; the moments lower that metal by about 40 meV per Y atom), fcc Au and fcc Al."], "structure": {"cell": {"a": 4.262, "b": 26.843, "c": 4.229}, "sites": [["Y", "2a", 0, 0, 0], ["Y", "4j", 0, 0.3164, 0.5], ["Au", "4i", 0, 0.1326, 0], ["Al", "2c", 0.5, 0, 0.5], ["Al", "4i", 0, 0.2248, 0], ["Al", "4i", 0, 0.4193, 0], ["Al", "4j", 0, 0.0806, 0.5]], "relaxed_in": "r²SCAN", "before_relaxation": {"source": "a calculated one from the Alexandria database", "space_group": "Cmmm", "cell": {"a": 4.287, "b": 26.949, "c": 4.243}, "sites": [["Y", "2a", 0, 0, 0], ["Y", "4j", 0, 0.3157, 0.5], ["Au", "4i", 0, 0.1328, 0], ["Al", "2c", 0.5, 0, 0.5], ["Al", "4i", 0, 0.2253, 0], ["Al", "4i", 0, 0.4198, 0], ["Al", "4j", 0, 0.08, 0.5]]}}, "values": {"formation_energy_eV_per_atom": -0.614, "energy_above_hull_meV_per_atom": 52, "cohesive_energy_eV_per_atom": 4.31, "band_gap_eV": 0.0, "states_at_fermi_level_per_eV_per_atom": 0.44, "unenhanced_sommerfeld_coefficient_mJ_per_K2_per_mol_of_atoms": 1.05, "density_g_per_cm3": 5.83, "volume_Å3_per_atom": 20.16, "magnetic_order": "none", "formation_energy_with_spin_orbit_eV_per_atom": -0.632, "band_gap_with_spin_orbit_eV": 0.0, "states_at_fermi_level_with_spin_orbit_per_eV_per_atom": 0.44, "dimensions_of_bonding": 3, "is_polar": false, "nearest_neighbours_Å": {"Au–Al": 2.47, "Y–Al": 3.0}, "neighbours": {"Y1": "12 Al (4 at 3.00, 4 at 3.02 and 4 at 3.04 Å) [cuboctahedron]", "Y2": "10 Al at 3.20 to 3.49 Å and 4 Au at 3.30 Å", "Au": "5 Al (1 at 2.47, 2 at 2.53 and 2 at 2.55 Å) and 4 Y at 3.30 Å", "Al1": "4 Y at 3.00 Å and 8 Al (4 at 3.03 and 4 at 3.04 Å) [cuboctahedron]", "Al2": "1 Au at 2.47 Å, 2 Al at 2.53 Å and 6 Y (4 at 3.20 and 2 at 3.24 Å)", "Al3 and Al4": "2 Au at 2.53 to 2.55 Å (113 to 114° apart), 6 Al at 3.00 to 3.04 Å and 4 Y (2 at 3.02 to 3.04 and 2 at 3.48 to 3.49 Å) [distorted cuboctahedron]"}, "lowest_mixture_of_other_formulas": [{"formula": "Y3Au4Al7", "space_group": "C2/m", "share_of_atoms": 0.389, "formation_energy_eV_per_atom": -0.75, "structure_is_from": "Alexandria"}, {"formula": "YAl2", "space_group": "Fd-3m", "share_of_atoms": 0.333, "formation_energy_eV_per_atom": -0.581, "structure_is_from": "the Materials Project"}, {"formula": "YAuAl3", "space_group": "I4mm", "share_of_atoms": 0.278, "formation_energy_eV_per_atom": -0.65, "structure_is_by_analogy": true}], "energy_above_that_mixture_meV_per_atom": 52}, "notes_on_the_results": {"notes": ["Another structure of this formula, one built by analogy with a form of Y₃Cu₂Al₇, in space group R-3m, lies 32 meV per atom below the crystal. That structure has a formation energy of −0.646 eV per atom and 19.3 Å³ per atom, and is listed with 12 atoms in its primitive cell. On its own mesh of k-points, that structure's gap is zero in r²SCAN.", "No lower state came from starting with parallel or opposed spins."]}, "run_times": {"relaxation_and_ground_state": ["The learned potential PET-MAD, first guess at the structure, which DFT may not use (12 atoms): 10 s on 4 vCPUs (AMD EPYC).", "Our DFT code, r²SCAN single point, 9 runs (12 atoms): from 16 s (140 k-points, light settings) to 39 s (140 k-points, spin-polarised, light settings) on 4 vCPUs (Intel Xeon), summing to 3.8 min.", "Our DFT code, r²SCAN single point, 5 runs: from 8 s (12 atoms, 384 k-points) to 35 s (24 atoms, 98 k-points, spin-polarised, light settings) on 16 vCPUs, summing to 1.9 min.", "Our DFT code, r²SCAN relaxation, 2 runs (12 atoms): 12 s (384 k-points, 4 steps) and 13 s (144 k-points, 5 steps) on 16 vCPUs.", "Our DFT code, r²SCAN single point with band energies (12 atoms, 243 k-points, bands at 179 k-points): 13 s on 16 vCPUs (Intel Xeon).", "Our DFT code, r²SCAN single point with density of states (12 atoms, 100 k-points, 800-point k-mesh for the density of states): 12 s on 16 vCPUs (Intel Xeon).", "Our DFT code, r²SCAN+SOC single point with density of states (12 atoms, 100 k-points, 800-point k-mesh for the density of states): 30 s on 16 vCPUs (Intel Xeon).", "Together these used 67 vCPU-minutes."]}}